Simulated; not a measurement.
{"film": "amorphous AlN", "guest": "Rb", "charge": "+1", "method": "Plane-wave PAW DFT in our DFT code, at Γ, in fixed periodic cells with one added atom of the guest. Many starts were proposed by a learned potential, and r²SCAN found every structure here, with a cutoff of 330 eV, coarse grids and a held total spin. Energies are single points at those structures, with a free spin and the program's search for lower electronic states, in r²SCAN, r²SCAN+rVV10 and PBEsol at 570 eV, and in HSE06 and DD-PBE0 at 510 eV. (The cutoffs are smooth, and the program's warnings quote their upper ends, 10% higher.) Another method may prefer another site, spin or path than r²SCAN's. DD-PBE0 is PBE0 with 1/ε∞ of exact exchange, here 0.23. A full shell with a wide gap was tested for a magnetic state only in r²SCAN. There is no spin–orbit coupling, and no thermal or zero-point term. A cell's highest filled and lowest empty Kohn–Sham levels are given where they lie at the guest, shifted for its images, which can put them outside the gap.", "cells": "The film is modelled by 6 periodic cells, with no surface, which were chosen from 12 for a low energy and a wide gap. First the learned potential PET-MAD-S 1.6 quenched them from the melt at a median rate of about 100 K/ps, with springs to keep hot anions from pairing. r²SCAN, in an earlier build of our DFT code, then aged each by keeping whichever of over 100 local disturbances lowered it, and r²SCAN+rVV10 relaxed it to zero stress. This record uses 3 of them.", "check_against_measurements": "This film and charge haven't been checked. In the method's main check, which it missed, singly charged ions' barriers in SiO₂ and As₂Se₃ were about a quarter too low. Six looser comparisons were from 56% too low to 31% too high, and four disputed or doubtful measurements were missed by factors of 2 to 9.", "known_errors": "Cells' barriers scatter by a median 21% of their mean. A missed chain leaves a barrier too high, and a missed site too low. Searched twice as hard from another seed, 11 barriers under 2.8 eV moved by a mean of 7% (37% at worst). Higher ones are usually too high: 11 moved by a mean of 12% (39% at worst), mostly downwards. The RPA, at r²SCAN's structures, differed from 113 full shells' barriers by a mean of 4%, and VASP's r²SCAN from 14 barriers by 1%. In cells four times as large, 9 barriers at charge +1 moved by a mean of 1.4%, and 3 other saddles weren't found again. Real films have rarer and deeper traps, and other defects, than a few small cells do.", "film_alone": {"atoms_in_a_cell": {"Al": 54, "N": 54}, "density_g_per_cm3": 3.11, "r²SCAN_permittivity_at_Γ_as_a_median_of_three_cells": {"static": 9.71, "optical": 4.26}, "gap_at_Γ_eV": {"r²SCAN": 2.81, "r²SCAN+rVV10": 2.77, "PBEsol": 2.27, "HSE06": 3.54, "DD-PBE0": 4.12}}, "definitions": "A cell's barrier is the highest top on the lowest chain of hops found that takes the guest from its lowest site to a site at least 10 Å away, and counts from the lowest site. The search, in r²SCAN, pulled the guest from the low sites in many directions, ran elastic bands between some of them, converged the saddles that mattered, and relaxed to both sides of each. The other methods were run only at the first site and r²SCAN's one or two highest tops, so they can miss their own highest. It's that atom's own barrier, with no field and no other defect. The charge is the whole cell's, and the barrier has no correction for its images. The film's strain energy is that of its atoms as they stand, with the guest taken away, over the untouched film. Its lasting change compares the last site with the first, each emptied and relaxed. Two of the film's atoms count as bonded up to 0.33 Å over their covalent radii's sum, unless both are Si, Ge, B or P and they share two or more N, O or C neighbours. A bond is listed as broken or made only if their distance also changes by over 0.5 Å, and a metal's contacts with metals, Si or Ge aren't listed.", "this_charge's_mean_energy_over_the_stablest_at_mid-gap_eV": {"r²SCAN": 0.0, "HSE06": 0.0}, "mean_barrier_eV": {"r²SCAN": 4.96, "r²SCAN+rVV10": 4.98, "PBEsol": 4.66, "HSE06": 4.88, "DD-PBE0": 4.88}, "methods_spread_percent_of_r²SCAN's": 6, "methods_agree_on_the_cells'_order": true, "rates": {"about": "log₁₀ of the rate a second of such a move, from each method's mean barrier, with an assumed prefactor of 10¹³ a second, no field, and the film and the charge unchanged. An error of 0.2 eV is 1.5 powers of ten at 400 °C.", "100 °C": {"r²SCAN": -54.0, "r²SCAN+rVV10": -54.3, "PBEsol": -49.9, "HSE06": -52.9, "DD-PBE0": -52.9, "r²SCAN's_slowest_and_fastest_cells": [-64.1, -44.2]}, "400 °C": {"r²SCAN": -24.1, "r²SCAN+rVV10": -24.3, "PBEsol": -21.9, "HSE06": -23.5, "DD-PBE0": -23.5, "r²SCAN's_slowest_and_fastest_cells": [-29.8, -18.7]}}, "by_cell": {"cell 1": {"search": "9 paths that a learned potential proposed, 192 pulls and 12 bands met 76 sites and 34 converged saddles, in 9,130 force calls, of which the last 4,843 gained little or nothing.", "barrier_eV": {"r²SCAN": 4.24, "r²SCAN+rVV10": 4.18, "PBEsol": 3.61, "HSE06": 4.18, "DD-PBE0": 4.16}, "r²SCAN": {"lowest_site": {"film's_bonds_changed": {"broken": {"Al–N": 5}, "made": {"Al–N": 7}}, "neighbours_Å": "N 2.51, N 2.62, Al 2.86, N 2.91, Al 2.99, Al 3.05, N 3.07, N 3.08, Al 3.47", "guest's_Bader_charge_e": 0.73, "cell's_moment_μB": 0, "film's_strain_energy_eV": 3.2, "atoms_within_3.6_Å_of_the_guest_xyz": "N 1.93 -1.29 0.95; N -1.73 -0.65 1.86; Al 0.00 2.78 -0.69; N -1.70 2.16 -0.94; Al -2.17 0.67 -1.95; Al -2.44 -1.72 0.59; Al 0.65 -1.36 -2.65; N -0.72 -0.07 -2.99; N -2.74 -0.87 -1.10; N 0.72 2.97 0.94; Al 1.64 -0.85 2.62; N 1.15 2.32 -2.02; Al 2.41 2.10 1.27; Al 2.63 1.25 -1.88; N -1.29 -3.24 0.43; N 1.14 -2.89 -1.66; Al 2.24 -2.74 -0.09; N 3.37 1.22 -0.14"}, "highest_top": {"distance_from_the_lowest_site_Å": 9.0, "film's_bonds_changed_since_then": {"broken": {"Al–N": 7}, "made": {"Al–N": 5}}, "neighbours_Å": "N 2.38, N 2.51, Al 2.66, N 2.68, Al 2.70, N 2.73, N 2.76, Al 2.78, N 2.80, Al 2.81, Al 2.96", "guest's_Bader_charge_e": 0.65, "cell's_moment_μB": 0, "film's_strain_energy_eV": 4.81, "atoms_within_3.6_Å_of_the_guest_xyz": "N -0.45 -0.05 -2.33; N 1.84 0.51 1.64; Al 0.48 1.58 -2.09; N -1.14 -0.11 2.42; Al 1.91 -1.36 1.35; N -2.24 -1.55 0.18; N 0.49 -2.46 1.15; Al -1.80 -1.29 -1.68; N 0.31 2.73 -0.54; Al -1.17 -1.88 1.73; Al 0.39 1.07 2.72; Al -2.62 0.50 1.27; Al 1.66 2.36 0.80; N 2.32 1.25 -1.85; N -0.47 -2.66 -1.90; N 2.96 -1.47 -0.09; Al 0.33 -1.46 -3.13; N 0.40 2.85 2.12"}, "hops": [{"top_eV": 3.45, "neighbours_at_the_top_Å": "N 2.40, N 2.57, Al 2.59, Al 2.61, Al 2.62, N 2.63, N 2.74, N 2.93, Al 2.95, Al 3.03", "next_site_eV": 0.86, "neighbours_there_Å": "N 2.50, N 2.63, Al 2.65, Al 2.78, N 2.84, N 2.87, N 2.90, Al 2.90, Al 2.91, N 2.94, N 3.01, N 3.03, N 3.26, Al 3.63", "guest_moves_Å": 2.7, "film's_largest_move_Å": 2.6, "lesser_sites_passed": 4}, {"top_eV": 3.61, "neighbours_at_the_top_Å": "N 2.49, N 2.53, Al 2.63, N 2.64, Al 2.71, N 2.72, Al 2.77, N 2.96, Al 2.96, N 3.01, N 3.39", "next_site_eV": 1.68, "neighbours_there_Å": "N 2.42, Al 2.53, N 2.59, N 2.65, Al 2.65, N 2.67, Al 2.72, N 2.89, N 2.98, Al 3.00, N 3.07", "guest_moves_Å": 4.7, "film's_largest_move_Å": 1.6, "lesser_sites_passed": 3}, {"top_eV": 4.24, "neighbours_at_the_top_Å": "N 2.38, N 2.51, Al 2.66, N 2.68, Al 2.70, N 2.73, N 2.76, Al 2.78, N 2.80, Al 2.81, Al 2.96", "next_site_eV": 1.64, "neighbours_there_Å": "N 2.54, N 2.57, N 2.61, Al 2.70, N 2.77, N 2.78, N 2.80, Al 2.82, Al 2.88, N 2.97", "guest_moves_Å": 5.2, "film's_largest_move_Å": 1.6, "lesser_sites_passed": 3}, {"top_eV": 3.64, "neighbours_at_the_top_Å": "N 2.46, N 2.53, Al 2.55, N 2.62, Al 2.63, N 2.64, N 2.86, Al 3.07", "next_site_eV": 1.94, "neighbours_there_Å": "N 2.49, Al 2.55, N 2.72, N 2.79, N 2.79, Al 2.88, Al 2.95, N 2.98, N 3.07, N 3.14", "guest_moves_Å": 3.3, "film's_largest_move_Å": 1.7, "lesser_sites_passed": 1}, {"top_eV": 3.56, "neighbours_at_the_top_Å": "N 2.45, N 2.52, Al 2.52, N 2.57, N 2.62, Al 2.65, Al 2.71, N 2.74, N 2.84, Al 2.86", "next_site_eV": 2.25, "neighbours_there_Å": "N 2.39, N 2.41, Al 2.54, Al 2.67, N 2.69, N 2.79, N 2.86, Al 2.96, N 3.21", "guest_moves_Å": 0.6, "film's_largest_move_Å": 2.1}, {"top_eV": 4.04, "neighbours_at_the_top_Å": "N 2.48, N 2.49, N 2.52, Al 2.56, Al 2.62, N 2.65, Al 2.65, N 2.68", "next_site_eV": 3.04, "neighbours_there_Å": "N 2.40, N 2.54, N 2.62, Al 2.63, N 2.65, Al 2.67, N 2.72, Al 2.79, Al 2.84, N 3.03, N 3.08", "guest_moves_Å": 5.3, "film's_largest_move_Å": 1.4, "lesser_sites_passed": 1}], "film's_bonds_changed_at_the_end": {"broken": {"Al–N": 8}, "made": {"Al–N": 5}}, "lasting_change_in_the_film_eV": -0.95}}, "cell 2": {"search": "5 paths that a learned potential proposed, 271 pulls and 17 bands met 65 sites and 24 converged saddles, in 8,513 force calls, of which the last 4,751 gained little or nothing.", "barrier_eV": {"r²SCAN": 4.93, "r²SCAN+rVV10": 5.02, "PBEsol": 4.84, "HSE06": 4.74, "DD-PBE0": 4.77}, "r²SCAN": {"lowest_site": {"film's_bonds_changed": {"broken": {"Al–N": 7}, "made": {"Al–N": 7}}, "neighbours_Å": "N 2.65, N 2.67, N 2.84, N 2.85, Al 2.86, Al 2.92, N 2.94, N 2.97, N 3.00, Al 3.07, N 3.30", "guest's_Bader_charge_e": 0.7, "cell's_moment_μB": 0, "film's_strain_energy_eV": 0.76, "atoms_within_3.6_Å_of_the_guest_xyz": "N 0.97 -2.30 0.87; N -0.50 0.80 -2.50; N 0.11 1.95 2.06; N -2.44 1.02 1.05; Al -0.65 -2.74 -0.47; Al 2.03 1.16 1.76; N 2.91 0.01 0.40; N -2.13 -2.01 0.45; N 1.75 -1.30 -2.05; Al 0.46 2.33 -1.88; Al -1.25 2.66 0.89; Al 0.24 -0.95 -2.92; Al -1.33 0.87 2.75; Al -3.15 -0.46 0.03; Al 2.84 0.07 -1.51; Al 0.88 -1.53 2.71; N -0.88 -0.91 3.05; N -1.04 -2.21 -2.33; N 2.25 1.94 -1.69; Al -2.25 1.53 -2.13; N -0.55 3.35 -0.76; Al 2.94 -1.81 0.75"}, "highest_top": {"distance_from_the_lowest_site_Å": 5.8, "film's_bonds_changed_since_then": {"broken": {"Al–N": 8}, "made": {"Al–N": 8}}, "neighbours_Å": "N 2.36, N 2.40, Al 2.50, N 2.61, Al 2.63, N 2.70, Al 2.77, N 2.92, N 2.92, Al 2.94", "guest's_Bader_charge_e": 0.59, "cell's_moment_μB": 0, "film's_strain_energy_eV": 2.86, "atoms_within_3.6_Å_of_the_guest_xyz": "N -1.82 0.65 -1.35; N 2.24 -0.82 -0.22; Al -2.49 -0.10 0.15; N 0.76 0.59 2.42; Al 2.24 0.79 1.12; N -1.89 0.00 1.93; Al 1.10 -2.53 0.24; Al -0.64 0.38 -2.75; Al 1.96 -0.28 -2.07; N 1.67 2.38 0.19; N 1.09 1.36 -2.35; Al -0.40 -0.94 2.75; Al -0.94 1.49 2.43; Al 0.71 2.84 -1.37; N 0.40 -2.48 2.05; N 0.56 -1.08 -3.05; N -0.23 -3.22 -0.89"}, "hops": [{"top_eV": 1.13, "neighbours_at_the_top_Å": "N 2.67, N 2.74, N 2.76, N 2.82, Al 2.84, N 2.90, N 2.99, Al 2.99, Al 3.06, Al 3.10, Al 3.10, N 3.11, N 3.19", "next_site_eV": 0.5, "neighbours_there_Å": "N 2.65, N 2.72, N 2.77, N 2.85, N 2.95, Al 2.98, Al 3.01, N 3.15, N 3.17, N 3.19, N 3.25, Al 3.29", "guest_moves_Å": 0.6, "film's_largest_move_Å": 2.2, "lesser_sites_passed": 2}, {"top_eV": 4.23, "neighbours_at_the_top_Å": "N 2.43, N 2.52, N 2.59, Al 2.61, N 3.00, N 3.07, Al 3.09, N 3.19", "next_site_eV": 2.83, "neighbours_there_Å": "N 2.48, N 2.55, Al 2.59, N 2.61, N 2.62, N 2.85, N 2.90, Al 3.54", "guest_moves_Å": 2.0, "film's_largest_move_Å": 2.3, "lesser_sites_passed": 3}, {"top_eV": 4.54, "neighbours_at_the_top_Å": "N 2.44, N 2.48, N 2.55, Al 2.60, N 2.67, N 2.71, Al 2.77, N 2.77, Al 2.78, Al 2.84, N 2.97", "next_site_eV": 3.38, "neighbours_there_Å": "N 2.55, N 2.63, N 2.64, N 2.67, N 2.70, Al 2.76, Al 2.78, Al 2.80, N 2.88, N 2.93, Al 2.96, N 3.23", "guest_moves_Å": 2.7, "film's_largest_move_Å": 1.6, "lesser_sites_passed": 3}, {"top_eV": 4.93, "neighbours_at_the_top_Å": "N 2.36, N 2.40, Al 2.50, N 2.61, Al 2.63, N 2.70, Al 2.77, N 2.92, N 2.92, Al 2.94", "next_site_eV": 2.88, "neighbours_there_Å": "N 2.51, N 2.58, N 2.62, N 2.63, Al 2.69, Al 2.70, Al 2.77, N 3.02, N 3.13, N 3.20", "guest_moves_Å": 2.4, "film's_largest_move_Å": 2.1, "lesser_sites_passed": 3}, {"top_eV": 4.57, "neighbours_at_the_top_Å": "N 2.35, N 2.38, Al 2.50, N 2.61, Al 2.69, N 2.83, N 2.85, Al 2.94, N 3.19", "next_site_eV": 0.54, "neighbours_there_Å": "N 2.70, N 2.71, Al 2.71, N 2.74, Al 2.81, Al 2.92, Al 2.92, Al 2.95, N 2.95, Al 2.95, N 2.95, N 3.10", "guest_moves_Å": 4.0, "film's_largest_move_Å": 1.5}, {"top_eV": 4.35, "neighbours_at_the_top_Å": "N 2.45, N 2.55, Al 2.60, N 2.64, Al 2.75, Al 2.83, N 2.93, N 2.96, N 3.50", "next_site_eV": 3.58, "neighbours_there_Å": "Al 2.56, N 2.56, N 2.56, N 2.67, N 2.72, Al 2.78, N 2.78, Al 2.90, Al 2.90, N 3.07", "guest_moves_Å": 3.9, "film's_largest_move_Å": 1.4, "lesser_sites_passed": 1}], "film's_bonds_changed_at_the_end": {"broken": {"Al–N": 9}, "made": {"Al–N": 10}}, "lasting_change_in_the_film_eV": 0.28}}, "cell 3": {"search": "4 paths that a learned potential proposed, 379 pulls and 10 bands met 131 sites and 41 converged saddles, in 18,141 force calls, of which the last 3,843 gained little or nothing.", "barrier_eV": {"r²SCAN": 5.71, "r²SCAN+rVV10": 5.74, "PBEsol": 5.54, "HSE06": 5.72, "DD-PBE0": 5.72}, "r²SCAN": {"lowest_site": {"film's_bonds_changed": {"broken": {"Al–N": 10}, "made": {"Al–N": 11}}, "neighbours_Å": "N 2.74, N 2.81, N 2.91, N 2.92, N 2.96, Al 2.97, Al 3.03, N 3.08, Al 3.08, N 3.08, Al 3.12, N 3.37", "guest's_Bader_charge_e": 0.75, "cell's_moment_μB": 0, "highest_filled_level": {"over_the_film's_valence_edge_eV": -0.19, "share_on_the_guest": 0.01}, "film's_strain_energy_eV": 2.84, "atoms_within_3.6_Å_of_the_guest_xyz": "N -0.54 -0.46 -2.65; N -0.03 2.21 1.74; N -2.65 0.46 1.12; N 2.52 -1.40 0.49; N -0.20 -2.17 2.00; Al 1.60 -1.48 2.01; Al -0.29 1.40 -2.67; N 1.37 0.23 2.74; Al 1.88 1.71 1.74; N -0.67 2.67 -1.37; Al -1.84 -2.33 0.94; Al 0.50 -2.06 -2.40; Al -0.32 0.99 3.18; N 0.61 -3.16 -0.98; Al -0.34 3.34 0.38; Al -2.35 -0.91 -2.30; N -2.36 -2.31 -1.06; N 3.17 1.61 0.37"}, "highest_top": {"distance_from_the_lowest_site_Å": 3.8, "film's_bonds_changed_since_then": {"broken": {"Al–N": 13}, "made": {"Al–N": 14}}, "neighbours_Å": "N 2.47, N 2.62, N 2.65, Al 2.68, Al 2.80, N 2.81, N 2.86, N 2.90", "guest's_Bader_charge_e": 0.68, "cell's_moment_μB": 0, "film's_strain_energy_eV": 6.91, "atoms_within_3.6_Å_of_the_guest_xyz": "N 1.21 -1.31 1.70; N -1.70 1.91 0.56; N 1.92 1.32 -1.26; Al -2.13 1.09 -1.22; Al -0.63 -1.81 -2.04; N 0.82 -2.39 -1.24; N -1.69 -0.44 -2.26; N 1.45 1.90 1.65; Al 1.04 -2.76 0.70; Al 2.26 0.16 2.02; Al -0.57 2.15 2.09; Al 0.27 -0.90 3.11; Al 1.89 2.72 -0.03; Al 3.28 0.20 -0.83; N -0.75 0.70 3.26; Al -3.20 1.01 1.24; N -2.52 -2.53 -0.33"}, "hops": [{"top_eV": 1.47, "neighbours_at_the_top_Å": "N 2.58, N 2.69, Al 2.87, N 2.88, Al 2.90, Al 3.01, N 3.06, N 3.06, N 3.06, N 3.07, N 3.13, Al 3.31", "next_site_eV": 1.11, "neighbours_there_Å": "N 2.68, N 2.69, N 2.84, Al 2.89, Al 2.94, N 2.99, N 3.00, N 3.03, N 3.07, N 3.13, Al 3.18", "guest_moves_Å": 1.0, "film's_largest_move_Å": 1.4, "lesser_sites_passed": 1}, {"top_eV": 3.22, "neighbours_at_the_top_Å": "N 2.59, N 2.70, N 2.82, N 2.82, Al 2.85, N 2.87, Al 2.87, N 2.92, Al 2.92, Al 2.92, Al 2.97, N 2.98, N 2.98, Al 3.02, N 3.10", "next_site_eV": 2.38, "neighbours_there_Å": "N 2.54, N 2.75, N 2.76, N 2.77, N 2.81, Al 2.84, Al 2.86, Al 2.92, Al 2.92, Al 2.97, Al 2.99, N 3.03, N 3.04, N 3.04, N 3.06, N 3.07", "guest_moves_Å": 1.5, "film's_largest_move_Å": 1.5, "lesser_sites_passed": 2}, {"top_eV": 5.71, "neighbours_at_the_top_Å": "N 2.47, N 2.62, N 2.65, Al 2.68, Al 2.80, N 2.81, N 2.86, N 2.90", "next_site_eV": 4.43, "neighbours_there_Å": "N 2.43, N 2.53, Al 2.59, N 2.66, Al 2.73, N 2.77, N 2.78, N 2.84", "guest_moves_Å": 2.1, "film's_largest_move_Å": 2.1}, {"top_eV": 4.93, "neighbours_at_the_top_Å": "N 2.42, Al 2.51, N 2.59, N 2.63, N 2.66, N 3.14, N 3.29", "next_site_eV": 0.2, "neighbours_there_Å": "N 2.55, N 2.63, N 2.73, Al 2.79, Al 2.87, N 2.90, N 2.93, N 2.95, Al 2.99, Al 3.02, N 3.06", "guest_moves_Å": 3.8, "film's_largest_move_Å": 1.9, "lesser_sites_passed": 3}, {"top_eV": 5.64, "neighbours_at_the_top_Å": "N 2.46, N 2.60, N 2.63, Al 2.70, Al 2.71, Al 2.79, N 2.80, N 2.82, N 2.91", "next_site_eV": 4.22, "neighbours_there_Å": "N 2.52, Al 2.54, N 2.55, N 2.56, Al 2.59, N 2.60, N 2.67, Al 2.75, Al 2.75, Al 2.89", "guest_moves_Å": 3.9, "film's_largest_move_Å": 1.5, "lesser_sites_passed": 2}, {"top_eV": 4.65, "neighbours_at_the_top_Å": "N 2.43, N 2.46, Al 2.53, N 2.60, N 2.69, Al 2.71, Al 2.71, N 2.73, N 2.82, Al 2.86", "next_site_eV": 1.91, "neighbours_there_Å": "N 2.52, N 2.53, N 2.77, N 2.87, Al 2.98, Al 3.04, N 3.11, N 3.15, N 3.15, N 3.44", "guest_moves_Å": 1.2, "film's_largest_move_Å": 2.0}], "film's_bonds_changed_at_the_end": {"broken": {"Al–N": 15}, "made": {"Al–N": 15}}, "lasting_change_in_the_film_eV": -0.11}}}, "run_times": ["further relaxations at one charge, in r²SCAN at the searches' cutoff, in our DFT code, 3 runs (109 atoms): 40 to 70 s each on one H100.", "a stretch of the search for hops, in r²SCAN at the searches' cutoff, in our DFT code, 6 runs (109 atoms): 272 to 1,124 s each on one H100.", "searches for saddles and their ends with a learned potential, and not DFT, 6 runs (109 atoms): 451 to 825 s each on one shared H100.", "saddles from proposed paths, in r²SCAN at the searches' cutoff, in our DFT code, 3 runs (109 atoms): 69 to 100 s each on one H100.", "single points in r²SCAN, with the search for lower states, in our DFT code, 12 runs (108 to 109 atoms): 80 to 289 s each on 8 vCPUs (AMD EPYC 9755).", "single points in r²SCAN, then r²SCAN+rVV10, then PBEsol, with the search for lower states, in our DFT code, 8 runs (109 atoms): 67 to 85 s each on 8 vCPUs (AMD EPYC 9755).", "single points in HSE06, then DD-PBE0, with the search for lower states, in our DFT code, 8 runs (109 atoms): 12 to 19 s each on one H100.", "relaxations of the film with the guest taken out, in r²SCAN at the searches' cutoff, in our DFT code, 3 runs (108 atoms): 195 to 244 s each on 4 vCPUs (AMD EPYC 9755).", "bands that could complete a lower chain, in r²SCAN at the searches' cutoff, in our DFT code (109 atoms): 34 s on one H100."]}